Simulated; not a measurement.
{"formula": "CdZn3O4", "space_group": "Pmn2_1", "property": "Seebeck coefficient against doping and temperature", "of": {"carriers": "electrons"}, "method": {"name": "Boltzmann equation at a constant relaxation time, on HSE06's bands with spin–orbit coupling, as our own script fitted them to its levels and r²SCAN's", "program": "The DFT code and BoltzTraP2 26.3.1", "known_error": "In our tests on 16 doped crystals with gaps under 1 eV in r²SCAN, it missed 66 measured coefficients by 20 μV/K in the median, and nine in ten by under 70."}, "notes": ["BoltzTraP2 interpolated the bands from 104 k-points that symmetry leaves distinct, and misses further points near the edges by about 2 meV.", "Each mass is that of one parabolic band with as many electrons and the same conductivity or Seebeck coefficient.", "The values without an axis are for grains of all orientations side by side.", "While one sign of carrier conducts, the coefficient depends on how the relaxation time changes with energy, and not on its length. The second set of values has scattering in proportion to the density of states, which in doped crystals missed measurements by more, nearly always falling short, and sometimes had the wrong sign.", "The highest power factor is sought among the dopings of 10¹⁷ to 10²¹ per cm³ that give the coefficient the carriers' own sign, and leave the Fermi level within 0.5 eV of the gap.", "Doping only moves the Fermi level in the static crystal's bands, which is crude at 10²¹ per cm³. Phonon drag and polarons are left out, and whether the crystal can be so doped or so heated isn't calculated.", "The remaining notes are on the crystal's structure and ground state.", "The gap of an oxide of Zn, Cd, In or tetravalent Sn in r²SCAN is often half the real one."], "caution": "Some of these results are doubtful; see the notes after them.", "structure": {"cell": {"a": 6.657, "b": 5.757, "c": 5.338}, "sites": [["Cd", "2a", 0, 0.1637, 0], ["Zn", "2a", 0, 0.8226, 0.4986], ["Zn", "4b", 0.2486, 0.3361, 0.5005], ["O", "2a", 0, 0.1585, 0.583], ["O", "2a", 0, 0.8025, 0.129], ["O", "4b", 0.2325, 0.6545, 0.6319]], "relaxed_in": "r²SCAN", "starting_structure": "a calculated one from the Alexandria database"}, "values": {"net_doping_per_cm3": [1e+18, 1e+19, 1e+20, 1e+21], "seebeck_coefficient_microvolt_per_K": {"300 K": [-304, -130, -34, null], "600 K": [-396, -207, -68, null], "900 K": [-451, -258, -99, null]}, "seebeck_coefficient_with_scattering_by_density_of_states_microvolt_per_K": {"300 K": [-253, -92, -17, null], "600 K": [-343, -159, -36, null], "900 K": [-396, -205, -56, null]}, "seebeck_coefficient_by_axis_microvolt_per_K": {"a": {"300 K": [-304, -130, -34, null], "600 K": [-395, -206, -68, null], "900 K": [-450, -257, -98, null]}, "b": {"300 K": [-304, -130, -34, null], "600 K": [-396, -206, -68, null], "900 K": [-450, -257, -98, null]}, "c": {"300 K": [-305, -130, -35, null], "600 K": [-396, -207, -68, null], "900 K": [-451, -258, -99, null]}}, "conductivity_over_relaxation_time_1e18_per_ohm_m_s": {"300 K": [0.12, 1.2, 9.9, null], "600 K": [0.11, 1.1, 9.8, null], "900 K": [0.11, 1.1, 9.5, null]}, "conductivity_over_relaxation_time_by_axis_1e18_per_ohm_m_s": {"a": {"300 K": [0.12, 1.2, 9.9, null], "600 K": [0.11, 1.1, 9.7, null], "900 K": [0.11, 1.1, 9.5, null]}, "b": {"300 K": [0.12, 1.2, 9.8, null], "600 K": [0.11, 1.1, 9.7, null], "900 K": [0.11, 1.1, 9.5, null]}, "c": {"300 K": [0.12, 1.2, 10, null], "600 K": [0.11, 1.1, 9.8, null], "900 K": [0.11, 1.1, 9.6, null]}}, "fermi_level_above_the_conduction_band_bottom_eV": {"300 K": [-0.02, 0.06, 0.31, null], "600 K": [-0.11, 0.03, 0.3, null], "900 K": [-0.21, -0.02, 0.28, null]}, "conductivity_mass_in_electron_masses": {"300 K": [0.24, 0.24, 0.28, null], "600 K": [0.25, 0.25, 0.29, null], "900 K": [0.26, 0.26, 0.3, null]}, "seebeck_mass_in_electron_masses": {"300 K": [0.23, 0.23, 0.25, null], "600 K": [0.23, 0.24, 0.25, null], "900 K": [0.24, 0.24, 0.25, null]}, "highest_power_factor_over_relaxation_time_1e10_W_per_m_K2_s": {"300 K": 1.9, "600 K": 5.4, "900 K": 9.7}, "doping_at_that_power_factor_per_cm3": {"300 K": 1e+19, "600 K": 3e+19, "900 K": 5e+19}, "seebeck_coefficient_at_that_power_factor_microvolt_per_K": {"300 K": -130, "600 K": -133, "900 K": -136}, "gap_of_these_bands_eV": 1.98}, "ground_state": {"method": "r²SCAN", "program": "dft", "energy_above_hull_meV_per_atom": 25, "magnetic_order": "none"}, "notes_on_the_results": {"notes": ["The bands are r²SCAN's, corrected by a fit to HSE06's own levels at 38 k-points. Near the edges the fit misses a point that is left out of it by about 2 meV, on average.", "The bands have a gap of 1.98 eV, against a gap of 0.77 eV in r²SCAN with spin–orbit coupling.", "Within 0.3 eV of their bottom, the conduction bands have minima at Γ (one valley).", "A null Seebeck coefficient at one doping is where the Fermi level would lie over 0.5 eV beyond the gap, which wasn't calculated.", "The remaining notes are on the crystal's structure and ground state.", "Learned potentials relaxed some other structures of this formula and put them higher, and DFT didn't calculate them, so one may still be lower."]}, "run_times": {"this_property": ["r²SCAN+SOC single point with band energies, 5 runs (16 atoms, 96 k-points): from 27 s (bands at 4 k-points) to 50 s (bands at 45 k-points) on 16 vCPUs (AMD EPYC), summing to 3.0 min.", "Gaussian-process model of a hybrid's correction to the bands, 3 runs: 1 s each on 4 vCPUs (AMD EPYC), summing to 3 s.", "HSE06+SOC single point with band energies, 3 runs (16 atoms, 3×3×3 k-mesh, light settings): from 4.2 min to 5.0 min (both of those: bands at 9 k-points) on 16 vCPUs (AMD EPYC), summing to 14 min.", "BoltzTraP2, band interpolation and Boltzmann transport (16 atoms, 20 bands, 104 irreducible k-points): 6 s on 4 vCPUs (AMD EPYC).", "BoltzTraP2, band interpolation and search for valleys (16 atoms, 20 bands, 104 irreducible k-points): 3 s on 4 vCPUs (AMD EPYC).", "Together these used 4.5 vCPU-hours."]}}